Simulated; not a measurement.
{"formula": "NdMgGa", "space_group": "P-62m", "property": "surface energy and work function", "of": {"face": "(0 0 0 1)", "terminations": ["Nd3Ga, with Mg3Ga2 at 2.27 Å beneath it as cut", "Mg3Ga2, with Nd3Ga at 2.26 Å beneath it as cut"]}, "method": {"name": "r²SCAN on a slab", "program": "our DFT code", "known_error": "In our r²SCAN tests, work functions were 0.2 eV too low on average and up to 0.7 (37 faces of 16 crystals), and five elements' mean surface energies within 21% of measurement; compounds' are untested."}, "notes": ["The surface stress is rough: in our test on one face of a metal, it went from 0.8 to 1.9 N/m with the mesh and the thickness.", "The cut breaks 18.7 Nd–Mg (3.37 to 3.55 Å), 12.5 Nd–Ga (3.18 Å) and 6.2 Mg–Ga (2.90 Å) bonds per nm², for the two new faces together.", "The slab's two sides differ, so its energy and stress are their means, and any pair of numbers is in the order of the terminations.", "The slab is bare and stoichiometric. A learned potential (PET-OMat) chose its cut and starting positions, from which r²SCAN relaxed it, with its middle held. A reconstruction may have been missed, and no other thickness was tried.", "The remaining notes are on the crystal's structure and ground state.", "Nd is calculated as trivalent, with its 4f electrons held in the core, so their moment and levels are left out. Its PAW file is pslibrary's, regenerated with an added f projector that was set by agreement with VASP."], "values": {"mean_surface_energy_J_per_m2": 1.27, "work_function_eV": [3.09, 3.65], "mean_tensile_surface_stress_averaged_over_directions_N_per_m": 0.2, "outer_atoms_move_out_from_slab_middle_A": [{"Nd": -0.12, "Ga": 0.03}, {"Mg": -0.08, "Ga": -0.28}]}, "structure": {"cell": {"a": 7.453, "c": 4.531}, "sites": [["Nd", "3f", 0.423, 0, 0], ["Mg", "3g", 0.7579, 0, 0.5], ["Ga", "1a", 0, 0, 0], ["Ga", "2d", "1/3", "2/3", 0.5]], "relaxed_in": "r²SCAN", "starting_structure": "a measured one from the Crystallography Open Database", "slab": {"atoms": 27, "thickness_A": 13.6, "surface_cell": {"a": 7.45, "b": 7.45, "gamma": 120.0}}}, "ground_state": {"method": "r²SCAN", "program": "our DFT code", "energy_above_hull_meV_per_atom": 0, "magnetic_order_without_4f_moments": "none"}, "run_times": {"this_property": ["The learned potential PET-OMat, first guess at the structure, which DFT may not use (9 atoms): 6 s on 4 vCPUs (AMD EPYC).", "The learned potential PET-OMat, screening and relaxations of candidate slabs, 3 runs (at most 112 atoms): from 23 s (1 face) to 3.0 min (11 faces) on 16 vCPUs, summing to 4.2 min.", "Our DFT code, r²SCAN relaxation in a fixed cell, 5 runs (cell with vacuum): from 12 s (18 atoms, 40 k-points, 4 steps) to 1.8 min (36 atoms, 25 k-points, 4 steps) on 16 vCPUs, summing to 4.8 min.", "Our DFT code, r²SCAN single point, 5 runs (cell with vacuum): from 18 s (18 atoms, 96 k-points) to 3.1 min (36 atoms, 49 k-points) on 16 vCPUs, summing to 6.3 min.", "Our DFT code, r²SCAN single point, 3 runs (9 atoms): from 49 s (960 k-points) to 3.1 min (1,127 k-points) on 4 vCPUs (Intel Xeon), summing to 7.0 min.", "Together these used 4.6 vCPU-hours.", "These runs were for 5 cuts of its faces together."]}}